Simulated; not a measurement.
{"formula": "Ba3Zn4Ga2", "space_group": "C2/m", "property": "electric field gradients and quadrupole couplings", "method": {"name": "r²SCAN", "program": "dft", "known_error": "In our tests on 74 crystals, 83 quadrupole couplings of various elements lay typically 10% from the measured ones, and within 25% four times in five, though small ones can be far off."}, "notes": ["The gradients are for atoms at rest. Vzz is the tensor's principal value of largest size. A coupling is the size of eQVzz/h, for the isotope's tabulated quadrupole moment Q (Stone, IAEA, INDC(NDS)-0833, 2021). A site's number counts its element's sites in the structure's order."], "caution": "Some of these results are doubtful; see the notes after them.", "values": {"sites": {"Ba1": {"Vzz_1e21_V_per_m2": -11.6, "asymmetry": 0.72, "isotope": "137Ba", "quadrupole_coupling_size_MHz": 66.4, "highest_NQR_line_MHz": 35.9}, "Ba2": {"Vzz_1e21_V_per_m2": -11.7, "asymmetry": 0.3, "isotope": "137Ba", "quadrupole_coupling_size_MHz": 66.5, "highest_NQR_line_MHz": 33.8}, "Zn1": {"Vzz_1e21_V_per_m2": 7.12, "asymmetry": 0.51, "isotope": "67Zn", "quadrupole_coupling_size_MHz": 21.0, "highest_NQR_line_MHz": 6.02}, "Zn2": {"Vzz_1e21_V_per_m2": 5.66, "asymmetry": 0.61, "isotope": "67Zn", "quadrupole_coupling_size_MHz": 16.7, "highest_NQR_line_MHz": 4.71}, "Ga": {"Vzz_1e21_V_per_m2": 0.44, "asymmetry": 0.25, "Vzz_axis": "at 42° to its shortest bond (to Zn)", "isotope": "69Ga", "quadrupole_coupling_size_MHz": 1.82, "highest_NQR_line_MHz": 0.918}}}, "structure": {"cell": {"a": 12.586, "b": 4.448, "c": 9.24, "beta": 94.78}, "sites": [["Ba", "2a", 0, 0, 0], ["Ba", "4i", 0.3356, 0, 0.3367], ["Zn", "4i", 0.0571, 0, 0.3854], ["Zn", "4i", 0.2792, 0, 0.939], ["Ga", "4i", 0.3892, 0, 0.7199]], "relaxed_in": "r²SCAN", "starting_structure": "a calculated one from the Alexandria database"}, "ground_state": {"method": "r²SCAN", "program": "dft", "energy_above_hull_meV_per_atom": 53, "magnetic_order": "none"}, "notes_on_the_results": {"notes": ["At Ga, a coarser mesh of k-points changes the gradient by 15%.", "By Löwdin's projections, Ga's p orbital along the axis of Vzz holds 0.97 electrons, and the two across it 0.98 each on average. These counts move charge from anions to cations, so they compare only between sites with like neighbours, and to about 0.03 electron. In our tests an imbalance of under 0.2 electron followed the gradient poorly.", "At Ba1, Ba2, Zn1 and Zn2, a coarser mesh of k-points may change the gradient by up to a quarter, or by 0.04 × 10²¹ V/m² where it is small."]}, "run_times": {"this_property": ["r²SCAN single point with electric field gradients, 2 runs (9 atoms): 24 s (750 k-points) and 44 s (1,620 k-points) on 16 vCPUs (AMD EPYC).", "r²SCAN single point (9 atoms, 384 k-points): 18 s on 16 vCPUs (AMD EPYC).", "Together these used 23 vCPU-minutes."]}}